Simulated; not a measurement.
{"formula": "EuTi(BO3)2", "space_group": "R-3", "property": "relaxed structure and formation energy", "method": {"name": "r²SCAN", "program": "dft", "known_error": "On oxides and halides in our tests, it missed measured formation enthalpies by 0.07 eV per atom and volumes by 1% on average. Its competing phases and elements may have used any of our builds. Put on one zero, their energies agreed within 0.13 meV per atom in nine of ten, but about one magnetic run in fifty ended in another state."}, "notes": ["A learned potential took the relaxation's first steps, and DFT finished it. No distortion of lower symmetry was looked for, except any that an order of spins or orbitals brings, so the crystal may be unstable against one.", "The hull is built from a list of measured and predicted phases of these elements, in the same method. Most of those were relaxed by a learned potential and then loosely by DFT, which in a few left the potential's cell as it was.", "In our tests the cohesive energies of 22 transition metals missed by 0.4 eV per atom on average, and a compound carries its elements' errors in proportion.", "Our list of phases has no other structure of this formula, so none was compared.", "r²SCAN can make the volume of a compound of divalent Eu 5% too small.", "r²SCAN can choose the wrong magnetic order, or give one to a crystal that really has none."], "values": {"formation_energy_eV_per_atom": -3.035, "energy_above_hull_meV_per_atom": 6, "cohesive_energy_eV_per_atom": 6.66, "band_gap_eV": 0.11, "gap_is_direct": true, "least_direct_gap_eV": 0.11, "density_g_per_cm3": 4.75, "volume_Å3_per_atom": 11.1, "magnetic_order": "ferromagnetic", "kind_of_order_is_decided_in_this_method": true, "net_moment_μB_per_formula_unit": 7.0, "dimensions_of_bonding": 3, "is_polar": false, "nearest_neighbours_Å": {"B–O": 1.37, "Ti–O": 1.98, "Eu–O": 2.5}, "neighbours": {"Eu": "6 O at 2.50 Å [EuO₆ octahedron; 6 more O at 3.28 Å]", "Ti": "6 O at 1.98 Å [TiO₆ octahedron]", "B": "3 O at 1.37 Å", "O": "1 B at 1.37 Å, 1 Ti at 1.98 Å (B–O–Ti 129°) and 1 Eu at 2.50 Å"}, "shortest_distances_of_other_pairs_Å": {"Eu–Ti": 3.89}, "lowest_mixture_of_other_formulas": [{"formula": "EuB4O7", "space_group": "Pmn2_1", "share_of_atoms": 0.6, "formation_energy_eV_per_atom": -2.792, "structure_is_from": "the Materials Project"}, {"formula": "EuTiO3", "space_group": "I4/mcm", "share_of_atoms": 0.25, "formation_energy_eV_per_atom": -3.466, "structure_is_from": "the Materials Project"}, {"formula": "TiO2", "space_group": "I4_1/amd", "share_of_atoms": 0.15, "formation_energy_eV_per_atom": -3.326, "structure_is_from": "the Materials Project"}], "energy_above_that_mixture_meV_per_atom": 6}, "structure": {"cell": {"a": 4.891, "c": 16.067}, "sites": [["Eu", "3a", 0, 0, 0], ["Ti", "3b", 0, 0, 0.5], ["B", "6c", 0, 0, 0.2367], ["O", "18f", 0.0279, 0.4196, 0.9059]], "relaxed_in": "r²SCAN", "before_relaxation": {"source": "a calculated one from the Open Quantum Materials Database", "space_group": "R-3", "cell": {"a": 4.863, "c": 15.669}, "sites": [["Eu", "3a", 0, 0, 0], ["Ti", "3b", 0, 0, 0.5], ["B", "6c", 0, 0, 0.2377], ["O", "18f", 0.0268, 0.4162, 0.9071]]}}, "notes_on_the_results": {"notes": ["Through its 6 O, Eu shares corners with 6 Ti and 6 B. Through its 6 O, Ti shares corners with 6 Eu and 6 B. Through its 3 O, B shares corners with 3 Eu and 3 Ti.", "The formation energy is relative to distorted bcc Eu (antiferromagnetic in r²SCAN), ω-Ti (lower in r²SCAN than its usual form), α-rhombohedral B and O₂ molecules.", "The TiO₂ in the mixture lies 14 meV per atom below its usual form, which is in space group P4_2/mnm (COD 9001681).", "The relaxed crystal is itself among the listed phases, one built by analogy with a form of BaTiB₂O₆.", "The band gap is direct, at the zone-boundary point k = (0, 0.5, 1). Both edges of the gap belong to the majority spin. r²SCAN puts europium's filled 4f states too high, so the real gap may be much wider than r²SCAN's. Here k is in the reciprocal axes of the conventional cell."]}, "run_times": {"relaxation_and_ground_state": ["The learned potential PET-OMat, first guess at the structure, which DFT may not use (10 atoms): 7 s on 4 vCPUs (AMD EPYC).", "r²SCAN single point, 5 runs (spin-polarised): from 11 s (10 atoms, 128 k-points, light settings) to 20 s (10 atoms, 256 k-points, light settings) on 4 vCPUs (Intel Xeon), summing to 80 s.", "r²SCAN single point, 8 runs (spin-polarised): from 10 s (10 atoms, 8×8×8 k-mesh) to 4.4 min (40 atoms, 256 k-points) on 16 vCPUs (Intel Xeon), summing to 7.8 min.", "r²SCAN relaxation, 3 runs (spin-polarised): from 11 s (10 atoms, 196 k-points, 6 steps) to 3.1 min (40 atoms, 48 k-points, 5 steps) on 16 vCPUs (Intel Xeon), summing to 5.1 min.", "r²SCAN single point with band energies, 3 runs (10 atoms, 1,024 k-points, spin-polarised): from 19 s (bands at 246 k-points) to 29 s (bands at 15 k-points) on 16 vCPUs (Intel Xeon), summing to 68 s.", "Together these used 3.8 vCPU-hours."]}}